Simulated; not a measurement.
{"formula": "SrCaTeSe", "space_group": "R3m", "property": "refractive index and optical absorption", "method": {"name": "r²SCAN+rVV10 by independent particles, moved to HSE06's gap, without excitons, local fields, phonons or spin–orbit coupling", "program": "dft", "known_error": "In our tests on 54 crystals with direct gaps over 1.2 eV, it missed the refractive index measured below the gap by 3% on average, while Abbe numbers were about a quarter too high, and absorption near the edge was often only half the measured."}, "notes": ["If p, d or f levels of Te form a band edge, spin–orbit coupling mixes them, which can shrink the spread between polarisations.", "The onsets share the error of HSE06's gap. In our tests on 150 semiconductors to which it gave 1 to 4 eV, HSE06 missed the measured gap by 0.3 eV on average, and was up to about 1 eV too narrow in ionic ones.", "Coordinates of k are in the reciprocal axes of the conventional cell.", "The remaining notes are on the crystal's structure and ground state.", "The gap in r²SCAN+rVV10 is typically 20 to 30% too narrow, by our tests.", "With spin–orbit coupling a gap in r²SCAN+rVV10 is usually too narrow, so it needn't be nearer the real one than the gap without."], "caution": "Some of these results are doubtful; see the notes after them.", "structure": {"cell": {"a": 4.442, "c": 21.86}, "sites": [["Sr", "3a", 0, 0, 0], ["Ca", "3a", 0, 0, 0.4895], ["Te", "3a", 0, 0, 0.2401], ["Se", "3a", 0, 0, 0.7486]], "relaxed_in": "r²SCAN+rVV10", "starting_structure": "a calculated one from the Alexandria database"}, "values": {"refractive_index_at_long_wavelengths": 2.31, "electronic_permittivity": 5.33, "refractive_index_at_589_nm": 2.45, "birefringence_at_long_wavelengths": 0.006, "birefringence_at_589_nm": 0.003, "abbe_number": null, "onset_of_direct_absorption_at_1_per_μm_eV": 3.26, "onset_above_band_gap_eV": 0.85, "onset_of_direct_absorption_at_10_per_μm_eV": 3.54, "direct_absorption_at_589_nm_per_μm": 0, "efficiency_of_an_ideal_solar_cell_0.5_μm_thick_by_direct_absorption_percent": 1.7}, "ground_state": {"method": "r²SCAN+rVV10", "program": "dft", "energy_above_hull_meV_per_atom": 42, "magnetic_order": "none"}, "notes_on_the_results": {"notes": ["Every transition is moved up by 0.47 eV, which makes the least direct gap 3.26 eV, as in HSE06. The band gap in HSE06 is 2.41 eV, and without phonons nothing is absorbed between the two.", "The transition across r²SCAN+rVV10's least direct gap, at the zone-boundary point k = (0, 0.5, 1), is allowed: its Kane energy 2|p|²/m is 1.69 eV, as a mean over polarisations (2.5 across c and 0.00 along c).", "Some polarisation reaches 1 per μm at 3.26 eV, and at 3.49 eV all of them do, a spread of 0.23 eV. By axis, it is first reached at 3.26 eV across c and 3.49 eV along c.", "Up to 10 eV, the mean ε₂, smoothed, has peaks of 5.8 at 4.3 eV, 8.2 at 5.5 eV and 8.5 at 6.3 eV.", "The mean index rises by 0.1254 from 656 to 486 nm, for an Abbe number of 11.6, which doesn't count, since with phonons the crystal would absorb some of that light across its indirect gap.", "Sunlight (AM1.5G) offers 7.4 mA/cm² above the band gap of 2.41 eV, of which a film 500 nm thick on a mirror, with no reflection at its front, absorbs 0.9 by direct transitions. With only the radiative loss of a perfect absorber with that gap, a film's efficiency would be 1.7%. With so indirect a gap a real film also absorbs with a phonon's help, as silicon does, and could be far more efficient.", "Spin–orbit coupling, which is left out, narrows the least direct gap by 0.13 eV, and may move the onsets by as much."]}, "run_times": {"this_property": ["HSE06 single point with band energies (4 atoms, 108 k-points, bands at 1 k-point): 16 s on 16 vCPUs (AMD EPYC).", "r²SCAN+rVV10 single point with independent-particle optics, 2 runs (4 atoms, 196 k-points): 20 s (1 k-point for the optics, 20 empty bands) and 4.5 min (33 empty bands) on 4 vCPUs (AMD EPYC).", "Together these used 24 vCPU-minutes."]}}